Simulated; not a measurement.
{"formula": "CsUS2", "space_group": "P6_3/mmc", "property": "magnetic ground state among collinear orders", "method": {"name": "r²SCAN+rVV10", "program": "dft", "known_error": "On compounds of Ce, Yb and the actinides in our tests, it told rightly whether a magnet has a net moment or is an antiferromagnet in 29 of 41, and gave moments to 30 of 43 that have no magnetic order. Its competing phases and elements may have used any of our builds. Put on one zero, their energies agreed within 0.13 meV per atom in nine of ten, but about one magnetic run in fifty ended in another state."}, "notes": ["The moments are spins alone, and a site's is that within a sphere whose radius is about 0.4 of its atom's shortest bond.", "The polarisation is averaged over about 0.1 eV.", "A partly filled 5f shell has several states in r²SCAN, and a calculation can end in one that is up to 0.1 eV per atom above the lowest, with another gap and another ranking of the magnetic orders.", "The moments on uranium are the spins alone, without the orbital moment, which opposes the spin and is usually as large or larger. The real moments on uranium, and their order, may be quite different, or they may vanish.", "r²SCAN+rVV10 can give a metal moments that are too large, or that the real one lacks, and can choose the wrong order."], "caution": "Some of these results are doubtful; see the notes after them.", "values": {"magnetic_order": "ferromagnetic", "kind_of_order_is_decided_in_this_method": false, "net_moment_μB_per_formula_unit": 3.0, "magnetisation_T": 0.29, "site_moments_μB": {"U": 2.54}, "spin_polarisation_at_fermi_level_percent": 100, "whole_band_gap_of_the_insulating_spin_eV": 3.12, "list_of_orders": [{"order": "parallel spins", "energy_meV_per_magnetic_atom": 0}, {"order": "spins opposed in none of the U–U pairs at 4.13 Å and half at 8.08 Å", "energy_meV_per_magnetic_atom": 1.3}, {"order": "spins opposed in none of the U–U pairs at 4.13 Å and all at 8.08 Å", "energy_meV_per_magnetic_atom": 2.8}, {"order": "spins opposed in 1/3 of the U–U pairs at 4.13 Å and none at 8.08 Å", "energy_meV_per_magnetic_atom": 31}]}, "structure": {"cell": {"a": 4.135, "c": 16.15}, "sites": [["Cs", "2c", "1/3", "2/3", 0.25], ["U", "2a", 0, 0, 0], ["S", "4f", "1/3", "2/3", 0.594]], "relaxed_in": "r²SCAN+rVV10", "starting_structure": "a calculated one from the Alexandria database"}, "ground_state": {"method": "r²SCAN+rVV10", "program": "dft", "energy_above_hull_meV_per_atom": null}, "notes_on_the_results": {"notes": ["By their coarse meshes of k-points, the list's energies can be several meV off.", "The magnetic order is undecided, since the lowest states are too close to rank with confidence. One of them has opposed spins and no net moment, and the values are for another.", "This is the lowest state found from nine collinear starts. The list's distances and energies, per U, are from rougher runs with fewer k-points, on the structure relaxed from parallel spins. With the two compared states relaxed and with the full k-points, the best other state of short period (spins opposed in none of the pairs at 4.13 Å and all at 8.08 Å) lies 1.7 meV per U higher. An order that turns over less often, as with two layers up and two down, or unevenly, as with one spin in four, lies closer to parallel spins, at +0.8 meV per U with the full k-points, but isn't counted as the best other state. The list leaves out further states, from +51 up.", "It is a half-metal, with its gap in the minority spin. r²SCAN puts the filled 5f levels of uranium too high and the empty ones too low, which can close a gap, and then makes its magnetic order and spin polarisation unreliable.", "The ground state's bands, in r²SCAN+rVV10, touch or overlap only slightly, and that functional can close a real gap.", "The f electrons can settle in several states here, and a plain start needn't reach the lowest. So after a first relaxation and search of the magnetic orders, the DFT code searched for it, on coarse settings and with no symmetry imposed. The r²SCAN+rVV10 structure and order were then found again, starting from that search's orbitals, which may have less symmetry than the structure that is given. A lower state may still exist, as in a larger cell. The starts and orders that this record tells of are the second search's. Each search of the orbitals was also tried with a negligible U, of 10⁻⁶ eV, which can change where it ends. The crystal isn't compared with competing phases, since their orbitals weren't searched in that way. The ground state wasn't run with spin–orbit coupling, since such a run can't be started from chosen orbitals here."]}}